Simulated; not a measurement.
{"formula": "YCuSnSe2S", "space_group": "Cmcm", "property": "lattice thermal conductivity", "of": {"temperature_K": 300}, "method": {"name": "harmonic phonons by finite displacements in r²SCAN", "program": "Our DFT code for the forces and phonopy 4.13 for the interpolation, with our own scripts for the force constants and sums", "known_error": "In our tests of r²SCAN, 11 of 136 crystals with a measured structure had an imaginary mode, and in 7 crystals whose lowest mode was at 20i to 73i cm⁻¹, VASP's lay within 9 cm⁻¹ of it."}, "notes": ["The values leave out spin–orbit coupling.", "The remaining notes are on the crystal's structure and ground state.", "r²SCAN puts Cu's and Ag's filled d levels too high, so such a compound's gap is typically 0.6 to 1.1 eV too narrow, and can close."], "caution": "Some of these results are doubtful; see the notes after them.", "structure": {"cell": {"a": 3.982, "b": 13.291, "c": 10.252}, "sites": [["Y", "4a", 0, 0, 0], ["Cu", "4c", 0, 0.4762, 0.25], ["Sn", "4c", 0, 0.7471, 0.25], ["Se", "8f", 0, 0.3556, 0.0689], ["S", "4c", 0, 0.0743, 0.25]], "relaxed_in": "r²SCAN", "starting_structure": "a calculated one from the Open Quantum Materials Database"}, "values": {"conductivity_W_per_m_K": null}, "ground_state": {"method": "r²SCAN", "program": "our DFT code", "energy_above_hull_meV_per_atom": 67, "magnetic_order": "none"}, "notes_on_the_results": {"notes": ["No conductivity was calculated, since the Boltzmann equation needs every phonon to be real.", "There are imaginary modes at 6 of the 6 wavevectors that were calculated. The lowest calculated mode is 62i cm⁻¹ at Γ. It has 73% of its kinetic energy on Sn and 15% on Se, and moves the atoms mostly along a. Sn moves furthest. So the crystal would distort at 0 K, unless zero-point motion prevents it. Heat can make such a structure stable, which harmonic phonons can't show."]}, "run_times": {"this_property": ["Our DFT code, r²SCAN single point (12 atoms, 96 k-points): 15 s on 4 vCPUs (AMD EPYC).", "Our DFT code, r²SCAN single point, 54 runs: from 8 s (12 atoms, 96 k-points) to 37 s (24 atoms, 48 k-points) on 16 vCPUs, summing to 18 min.", "Our DFT code, r²SCAN DFPT permittivity and Born charges with their ground state (12 atoms, 81 k-points, 192-point k-mesh for the density and further k-points of its own for the field's response): 63 s on 16 vCPUs (AMD EPYC).", "phonopy, phonon spectrum and thermal properties from given force constants (12 atoms): 3 s on 4 vCPUs (AMD EPYC).", "phonopy, phonon density of states from given force constants (12 atoms): 2 s on 4 vCPUs (AMD EPYC).", "Together these used 5.2 vCPU-hours."]}}